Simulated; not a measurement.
{"formula": "NaCN", "space_group": "Pmmn", "property": "relaxed structure and formation energy", "method": {"name": "r²SCAN", "program": "dft", "known_error": "On compounds other than oxides and halides in our tests, it missed measured formation enthalpies by 0.06 eV per atom and volumes by 1.6% on average. Its competing phases and elements may have used any of our builds. Put on one zero, their energies agreed within 0.13 meV per atom in nine of ten, but about one magnetic run in fifty ended in another state."}, "notes": ["A learned potential took the relaxation's first steps, and DFT finished it. No distortion of lower symmetry was looked for, except any that an order of spins or orbitals brings, so the crystal may be unstable against one.", "The hull is built from a list of measured and predicted phases of these elements, in the same method. Most of those were relaxed by a learned potential and then loosely by DFT, which in a few left the potential's cell as it was.", "The formation energy is relative to bcc Na, graphite and N₂ molecules.", "The gap in r²SCAN is typically 20 to 30% too narrow, by our tests."], "structure": {"origin_choice": 2, "cell": {"a": 3.604, "b": 5.392, "c": 4.853}, "sites": [["Na", "2a", 0.25, 0.25, 0.2147], ["C", "2b", 0.25, 0.75, 0.3768], ["N", "2b", 0.25, 0.75, 0.1361]], "relaxed_in": "r²SCAN", "before_relaxation": {"source": "a calculated one from the Materials Project", "space_group": "Pmmn", "origin_choice": 2, "cell": {"a": 3.654, "b": 5.569, "c": 4.892}, "sites": [["Na", "2a", 0.25, 0.25, 0.2274], ["C", "2b", 0.25, 0.75, 0.3657], ["N", "2b", 0.25, 0.75, 0.1246]]}}, "values": {"formation_energy_eV_per_atom": -0.292, "energy_above_hull_meV_per_atom": 191, "cohesive_energy_eV_per_atom": 4.79, "band_gap_eV": 5.67, "gap_is_direct": false, "least_direct_gap_eV": 5.91, "density_g_per_cm3": 1.73, "volume_Å3_per_atom": 15.72, "magnetic_order": "none", "dimensions_of_bonding": 3, "is_polar": false, "nearest_neighbours_Å": {"C–N": 1.17, "Na–N": 2.48}, "neighbours": {"Na": "4 N (2 at 2.48 and 2 at 2.72 Å) and 4 C (2 at 2.68 and 2 at 2.81 Å)", "C": "1 N at 1.17 Å and 4 Na (2 at 2.68 and 2 at 2.81 Å)", "N": "1 C at 1.17 Å and 4 Na (2 at 2.48 and 2 at 2.72 Å)"}, "shortest_distances_of_other_pairs_Å": {"Na–Na": 3.6}, "lowest_mixture_of_other_formulas": [{"formula": "Na2CN2", "space_group": "C2/m", "share_of_atoms": 0.833, "formation_energy_eV_per_atom": -0.58, "structure_is_from": "the Materials Project"}, {"formula": "C", "share_of_atoms": 0.167}], "energy_above_that_mixture_meV_per_atom": 191}, "measured": ["Measured on NaCN (Fm-3m): density 1.596 g/cm³.", "Measured on NaCN (Fm-3m): density 1.546 g/cm³.", "Measured on NaCN (Fm-3m): density 1.6 g/cm³ (298 K).", "Measured on NaCN (Fm-3m): formation enthalpy -87.5 kJ/mol (298 K)."], "notes_on_the_results": {"notes": ["Through its 4 N, Na shares edges with 4 Na, and corners with 4 Na (Na–N–Na 93 to 164°). That count leaves out C.", "Learned potentials relaxed some other structures of this formula and put them higher, and DFT didn't calculate them, so one may still be lower. The nearest is in space group Imm2, and is estimated to lie about 5 meV per atom higher.", "The relaxed crystal is itself among the listed phases, one from the Materials Project, and the Materials Project or the COD lists a sample in its space group.", "No moments survive from a start with parallel spins.", "The band gap is indirect, from a point near k = (0.16, 0, 0.5) to a point near k = (0.5, 0.5, 0.3). The least direct gap lies at the zone-boundary point k = (0.5, 0.5, 0.5). Here k is in the reciprocal axes of the conventional cell."]}, "run_times": {"relaxation_and_ground_state": ["r²SCAN single point, 2 runs (6 atoms): 7 s (120 k-points, spin-polarised) and 8 s (400 k-points) on 4 vCPUs (AMD EPYC).", "r²SCAN relaxation (6 atoms, 120 k-points, 5 steps): 10 s on 4 vCPUs (AMD EPYC).", "r²SCAN single point with band energies, 3 runs (6 atoms, 120 k-points): from 6 s (bands at 27 k-points) to 9 s (bands at 137 k-points) on 4 vCPUs (AMD EPYC), summing to 22 s.", "Together these used 3.1 vCPU-minutes."]}}